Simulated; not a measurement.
{"formula": "Fr4HgAs2", "space_group": "R-3m", "property": "relaxed structure and formation energy", "method": {"name": "r²SCAN+rVV10", "program": "our DFT code", "known_error": "On compounds with a large volume per atom in our tests, it missed measured formation enthalpies by 0.06 eV per atom and volumes by 1.7% on average."}, "notes": ["A learned potential took the relaxation's first steps, and DFT finished it. No distortion of lower symmetry was looked for, except any that an order of spins or orbitals brings, so the crystal may be unstable against one.", "The values with spin–orbit coupling rest on a further run, with no atom moved. All the others leave it out. In our tests on six compounds, our DFT code and VASP differed by 0.01 eV per atom on average in the coupling's effect on the formation energy.", "The hull is built from a list of measured and predicted phases of these elements, in the same method. Most of those were relaxed by a learned potential and then loosely by DFT, which in a few left the potential's cell as it was.", "A label such as Fr1 counts that element's sites, in the structure's order.", "Our list of phases has no other structure of this formula, so none was compared.", "Nearly all the compounds of Fr from which the hull is built are copies of like elements' compounds, so a missing competing phase is likelier than usual.", "Francium has no stable isotope, so this crystal is radioactive."], "caution": "Some of these results are doubtful; see the notes after them.", "values": {"formation_energy_eV_per_atom": -0.518, "energy_above_hull_meV_per_atom": 0, "band_gap_eV": 0.47, "gap_is_direct": false, "least_direct_gap_eV": 0.81, "density_g_per_cm3": 6.11, "volume_Å3_per_atom": 48.24, "magnetic_order": "none", "formation_energy_with_spin_orbit_eV_per_atom": -0.537, "band_gap_with_spin_orbit_eV": 0.48, "least_direct_gap_with_spin_orbit_eV": 0.7, "dimensions_of_bonding": 3, "is_polar": false, "nearest_neighbours_Å": {"Hg–As": 2.49, "Fr–As": 3.61}, "neighbours": {"Fr1": "4 As (1 at 3.61 and 3 at 3.83 Å) [FrAs₄ tetrahedron]", "Fr2": "3 As at 3.83 Å [FrAs₃, with angles of 111°]", "Hg": "2 As at 2.49 Å (180° apart)", "As": "1 Hg at 2.49 Å and 7 Fr (1 at 3.61 and 6 at 3.83 Å) [AsHgFr₇ cube]"}, "shortest_distances_of_other_pairs_Å": {"Fr–Hg": 3.88}, "lowest_mixture_of_other_formulas": [{"formula": "Fr5As4", "space_group": "C2/m", "share_of_atoms": 0.459, "formation_energy_eV_per_atom": -0.545, "structure_is_by_analogy": true}, {"formula": "Fr3As", "space_group": "P6_3cm", "share_of_atoms": 0.327, "formation_energy_eV_per_atom": -0.389, "structure_is_by_analogy": true}, {"formula": "FrHg2", "space_group": "Imma", "share_of_atoms": 0.214, "formation_energy_eV_per_atom": -0.261, "structure_is_by_analogy": true}], "energy_above_that_mixture_meV_per_atom": -84}, "structure": {"cell": {"a": 6.319, "c": 29.293}, "sites": [["Fr", "6c", 0, 0, 0.2081], ["Fr", "6c", 0, 0, 0.3781], ["Hg", "3a", 0, 0, 0], ["As", "6c", 0, 0, 0.085]], "relaxed_in": "r²SCAN+rVV10", "before_relaxation": {"source": "a guess, made by putting other elements into another crystal's structure, with its cell estimated from like compounds, by learned potentials and a fit to DFT's volumes", "space_group": "R-3m", "cell": {"a": 6.448, "c": 29.962}, "sites": [["Fr", "6c", 0, 0, 0.2077], ["Fr", "6c", 0, 0, 0.3782], ["Hg", "3a", 0, 0, 0], ["As", "6c", 0, 0, 0.0848]]}}, "notes_on_the_results": {"notes": ["With a gap as narrow as this crystal's, r²SCAN+rVV10 can put the wrong valley lowest, as it does in Ge.", "The formation energy is relative to bcc Fr (a calculated form, as the solid has never been made), solid Hg and grey As.", "The relaxed crystal is itself among the listed phases, one built by analogy with a form of K₄HgAs₂.", "No moments survive from a start with parallel spins.", "The band gap is indirect, from the zone-boundary point k = (0.5, 0, 0.5) to Γ. The least direct gap lies at Γ. Here k is in the reciprocal axes of the conventional cell.", "In r²SCAN+rVV10, a gap as narrow as this crystal's is often half the real one, or less."]}, "run_times": {"relaxation_and_ground_state": ["The learned potential PET-MAD, first guess at the structure, which DFT may not use (7 atoms): 11 s on 4 vCPUs (AMD EPYC).", "Our DFT code, r²SCAN+rVV10 single point, 3 runs (7 atoms): from 26 s (32 k-points) to 60 s (32 k-points, spin-polarised) on 4 vCPUs (Intel Xeon), summing to 2.1 min.", "Our DFT code, r²SCAN+rVV10 relaxation (7 atoms, 64 k-points, 6 steps): 2.3 min on 4 vCPUs (Intel Xeon).", "Our DFT code, r²SCAN+rVV10 relaxation (7 atoms, 108 k-points, 2 steps): 25 s on 16 vCPUs (Intel Xeon).", "Our DFT code, r²SCAN+rVV10 single point with band energies (7 atoms, 108 k-points, bands at 49 k-points): 14 s on 16 vCPUs (AMD EPYC).", "Our DFT code, r²SCAN+rVV10 single point with band energies (7 atoms, 108 k-points, bands at 9 k-points): 34 s on 4 vCPUs (Intel Xeon).", "Our DFT code, r²SCAN+rVV10+SOC single point with band energies (7 atoms, 32 k-points, bands at 9 k-points): 61 s on 16 vCPUs (Intel Xeon).", "Together these used 47 vCPU-minutes."]}}